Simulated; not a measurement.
{"formula": "SrCrO4", "space_group": "P2_1/c", "property": "barrier to an ion's migration", "of": {"ion": "Sr", "charge": 2, "mechanism": "vacancy", "path": "the easiest that leads in all three directions"}, "method": {"name": "r²SCAN in a supercell, on paths from nudged elastic bands in the learned potential PET-MAD", "program": "The DFT code, with UPET 0.3.1 and ASE 3.30 for the paths", "known_error": "For doubly charged ions in crystals without moments we have compared only four barriers with measurements, which plain r²SCAN missed by 0.1 to 0.3 eV, three of them too low."}, "notes": ["The barrier is the least energy, above the lowest form of one isolated vacancy, at which the hops that were found join into one network in three directions. The energy to make the vacancy, its binding to other defects, and zero-point motion are left out.", "The supercell has 48 atoms and repeats every 8.6 Å, with the crystal's lattice held. The vacancy is made by removing Sr²⁺, against a uniform background charge, so no polaron goes with it.", "The potential's own figures come from structures that the learned potential PET-MAD relaxed and DFT didn't. The potential was trained on r²SCAN, and has no notion of charge.", "Within one search, any second potential only recalculates the energies, with no atom moved, and its figures aren't given here.", "The search follows a limited number of forms and hops, and can miss a lower path.", "Fixed settings of the search for hops, unless a run says otherwise: BFGS relaxes the defect's forms to 0.015 eV/Å or for 150 steps, whichever comes first. Each hop is first relaxed halfway along, in up to 5 of the roomiest ways past the atoms in between. Only hops that may bear on a barrier, and a few more, get a band, by one of those ways. Another way gets one only if its middle lies below that band's top, so a lower way can be missed. A band starts with 5 to 9 images between its ends, and has springs of 1 eV/Å² and the improved tangent. FIRE moves it to 0.3 eV/Å or for 25 steps, and then, with its top image climbing and looser limits for the others, to 0.04 eV/Å or for 80 steps. A band that passes a resting place is split there. A top image that hasn't settled is then moved on its own, by BFGS. A hop is given up if its ends relax to other places, if over 0.12 eV/Å is left on its top image, or if an atom jumps over 2.2 Å between images. In a larger cell BFGS relaxes each form and saddle to 0.01 eV/Å or for 110 steps, with a saddle kept from moving along its unstable mode, or along its band if none is found. It counts as lost there if its fastest atom's distance to one of its 4 nearest neighbours changes by over 0.3 Å. Any band still running 120 minutes into the search is stopped, and so is any relaxation at 180 minutes.", "Fixed settings of the denser bands in PET-MAD: up to 12 hops that still have no saddle, and may decide the easiest path or the barrier that was asked for, get such bands from two starts, and keep the lower. Those have 7 to 35 images between their ends, whatever number the run has set, and springs of 5 eV/Å². FIRE moves them whole for up to 250 steps, and only then do their top images climb, by BFGS. They are given up 220 minutes into the search, and in this potential the search's other two limits on time are 180 minutes longer than usual.", "Fixed settings of DFT's correction of a hop: it takes up to 10 quasi-Newton steps, which start from the potential's force constants and move no atom over 0.2 Å. They end once the next is predicted to change the energy by under 0.02 eV, or 0.06 after the last that is allowed, and that change is added. A saddle whose first forces reach 0.15 eV/Å (rms) is also tested by a step off it, if any step is left.", "The remaining notes are on the crystal's structure and ground state.", "In a chromate or an alkali metal's vanadate, the gap in r²SCAN can be too wide, as four were by 15 to 23% in our tests."], "caution": "Some of these results are doubtful; see the notes after them.", "values": {"barrier_in_all_three_directions_eV": 1.99, "hops_calculated_in_DFT": [{"between": "two Sr sites", "length_Å": 4.46, "saddle_above_the_lowest_form_eV": 1.87}, {"between": "two Sr sites", "length_Å": 4.25, "saddle_above_the_lowest_form_eV": 1.89}, {"between": "two Sr sites", "length_Å": 4.44, "saddle_above_the_lowest_form_eV": 1.99}], "neighbours_of_the_moving_ion": {"at_the_limiting_saddle": "4 O at 2.33 to 2.44 Å, 2 more O at 3.04 Å and 4 Cr at 3.29 Å", "nearest_other_atom_there": "O at 3.39 Å", "nearest_O_there_had_they_not_moved": "1.48 to 2.56 Å", "nearest_O_when_it_is_on_its_lattice_site": "9 at 2.58 to 2.93 Å"}, "by_the_learned_potential_alone": {"barrier_in_all_three_directions_without_size_correction_eV": null, "energies_along_the_limiting_hop_without_size_correction_eV": [0.0, 0.21, 0.73, 1.41, 1.88, 1.42, 0.74, 0.21, 0.02], "limiting_hop_bows_by_Å": 0.2}}, "structure": {"cell": {"a": 6.734, "b": 7.392, "c": 8.595, "beta": 126.57}, "sites": [["Sr", "4e", 0.1709, 0.1578, 0.2731], ["Cr", "4e", 0.3119, 0.6652, 0.1971], ["O", "4e", 0.1199, 0.6618, 0.6197], ["O", "4e", 0.2003, 0.5046, 0.2568], ["O", "4e", 0.33, 0.6019, 0.0238], ["O", "4e", 0.4071, 0.2202, 0.1217]], "relaxed_in": "r²SCAN", "starting_structure": "a measured one from the Crystallography Open Database"}, "ground_state": {"method": "r²SCAN", "program": "dft", "energy_above_hull_meV_per_atom": 0, "magnetic_order": "none"}, "notes_on_the_results": {"notes": ["The barrier isn't corrected for the strain between the defect and its periodic copies, which is often worth 0.1 eV. The potential's correction, from a cell of 288 atoms (17.1 Å), wasn't applied, since not every form and saddle could be followed into that cell. With the larger cell's energies, the potential's own barrier would go from 1.88 to 1.78 eV. No elastic band was run there, and its forms and saddles were only relaxed again, so one of them may have turned into another. By a sum over point charges, the charge's interaction with its copies makes the barrier too high by about 1.6 eV divided by the static permittivity, which wasn't calculated.", "On the potential's vacancy and saddle, r²SCAN found forces of 0.15 eV/Å (rms). Relaxing them in r²SCAN moved atoms by up to 0.11 Å. That took 1 step for the vacancy and 1 step for the saddle.", "Of 7 candidate hops, the potential has a finished band for 5. With no correction for the cell's size, it has the limiting hop's top at 1.88 eV. The lowest hops that this calculation left to the potential are one of 4.51 Å in the bc plane, with its top at 2.32 eV; one of 5.58 Å, at 2.74 eV. Those with no finished band include one of 5.96 Å, whose roughly relaxed middle lies at 3.39 eV.", "The easiest path, which crosses the crystal in the bc plane, takes 1.89 eV, by a calculation that rests partly on structures which only the potential relaxed.", "The potential's own barrier has no value, since the top of a hop that may decide the barrier changes from 1.79 to 1.43 eV between supercells of 48 and 288 atoms. Taken as they stand, its energies give 1.88 eV in this supercell."]}, "run_times": {"this_property": ["The learned potential PET-MAD, relaxations and nudged elastic bands for a vacancy's hops, then single points of the smaller cell in PET-OMat (47 atoms, at least 5 paths, minima and saddles relaxed again with 287 atoms): 11 min on 16 vCPUs (AMD EPYC).", "The learned potential PET-MAD, finite-difference Hessian to precondition DFT's steps, 4 runs (47 atoms): 51 to 69 s each on 4 vCPUs (AMD EPYC), summing to 4.0 min.", "r²SCAN single point, 12 runs (47 atoms, 1 k-point, charged cell): 13 to 17 s each on 4 vCPUs (AMD EPYC), summing to 3.0 min.", "Together these used 3.3 vCPU-hours."]}}